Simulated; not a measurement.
{"series": "Guests making the same hops into vacancies of amorphous Ta₂N: hop 1, between sites of Ta", "what_changes": "the guest", "about": "These values are gathered from the members' own records, and the series may have further members that aren't given here. A pair of members is compared in the methods that have both. The methods disagree on it if two put it in opposite orders, each by more than any stated margin, and it's otherwise too close to tell if one is within that margin. Signs are counted likewise. A percentage is null where the mean size is within the margin. Agreement between methods doesn't show that they're right.", "quantities": [{"quantity": "the energy of putting the guest on that site, against both elements, in eV", "methods_and_checks": ["Plane-wave PAW DFT, on paths that a learned potential proposed, in cells of 100 to 120 atoms that learned potentials quenched. The other methods are single points on them, and PBEsol's and RPBE's are scaled to their own volumes. This sort of host hasn't been checked. In metallic glasses, changes between guests in the main method's mean activation over the host's own atom missed those in measured activation energies of diffusion by 105% of their size. Sites differ, and one guest's barriers in one host scatter by a median 60% of their mean."], "members": [{"member": "Li", "r²SCAN": 0.55, "PBEsol": 0.73, "RPBE": 0.49}, {"member": "Be", "r²SCAN": 0.49, "PBEsol": 0.7, "RPBE": 0.37}, {"member": "B", "note": "With no vacancy beside it, the guest slid 1.6 Å off the site.", "r²SCAN": 0.66, "PBEsol": 0.82, "RPBE": 0.54}, {"member": "Na", "r²SCAN": 1.83, "PBEsol": 2.41, "RPBE": 1.99}, {"member": "Mg", "r²SCAN": 1.09, "PBEsol": 1.24, "RPBE": 1.07}, {"member": "Al", "r²SCAN": 0.73, "PBEsol": 0.89, "RPBE": 0.67}, {"member": "Si", "note": "With no vacancy beside it, the guest slid 1.1 Å off the site.", "r²SCAN": 0.8, "PBEsol": 0.7, "RPBE": 0.66}, {"member": "P", "note": "With no vacancy beside it, the guest slid 1.2 Å off the site.", "r²SCAN": 0.2, "PBEsol": 0.16, "RPBE": 0.24}, {"member": "K", "r²SCAN": 3.39, "PBEsol": 3.82, "RPBE": 3.72}, {"member": "Ti", "r²SCAN": -0.77, "PBEsol": -0.78, "RPBE": -0.7}, {"member": "V", "r²SCAN": -0.23, "PBEsol": -0.22, "RPBE": -0.23}, {"member": "Fe"}, {"member": "Co"}, {"member": "Ni"}, {"member": "Cu", "note": "With no vacancy beside it, the guest slid 1.0 Å off the site.", "r²SCAN": 1.13, "PBEsol": 1.27, "RPBE": 1.05}, {"member": "Zn", "r²SCAN": 1.24, "PBEsol": 1.38, "RPBE": 1.2}, {"member": "Ga", "r²SCAN": 1.1, "PBEsol": 1.16, "RPBE": 1.05}, {"member": "Ge", "note": "With no vacancy beside it, the guest slid 1.0 Å off the site.", "r²SCAN": 1.26, "PBEsol": 1.16, "RPBE": 1.14}, {"member": "Y", "r²SCAN": 0.86, "PBEsol": 0.8, "RPBE": 0.83}, {"member": "Zr", "r²SCAN": -0.28, "PBEsol": -0.32, "RPBE": -0.27}, {"member": "Nb", "r²SCAN": -0.1, "PBEsol": -0.09, "RPBE": -0.1}, {"member": "Mo", "r²SCAN": 0.43, "PBEsol": 0.39, "RPBE": 0.38}, {"member": "Ru", "r²SCAN": 0.42, "PBEsol": 0.53, "RPBE": 0.39}, {"member": "Rh", "r²SCAN": 0.11, "PBEsol": 0.22, "RPBE": 0.11}, {"member": "Pd", "r²SCAN": 0.67, "PBEsol": 0.76, "RPBE": 0.58}, {"member": "Ag", "r²SCAN": 2.0, "PBEsol": 2.04, "RPBE": 1.89}, {"member": "In", "r²SCAN": 0.73, "PBEsol": 0.95, "RPBE": 0.8}, {"member": "Sn", "note": "With no vacancy beside it, the guest slid 1.1 Å off the site.", "r²SCAN": 0.92, "PBEsol": 0.95, "RPBE": 0.96}, {"member": "Sb", "note": "With no vacancy beside it, the guest slid 1.1 Å off the site.", "r²SCAN": 0.64, "PBEsol": 0.63, "RPBE": 0.7}, {"member": "La", "r²SCAN": 1.45, "PBEsol": 1.6, "RPBE": 1.5}, {"member": "Hf", "r²SCAN": -0.28, "PBEsol": -0.29, "RPBE": -0.2}, {"member": "W", "r²SCAN": 0.78, "PBEsol": 0.69, "RPBE": 0.7}, {"member": "Re", "r²SCAN": 0.87, "PBEsol": 0.87, "RPBE": 0.85}, {"member": "Ir", "r²SCAN": 0.3, "PBEsol": 0.45, "RPBE": 0.31}, {"member": "Pt", "note": "With no vacancy beside it, the guest slid 1.1 Å off the site.", "r²SCAN": 0.29, "PBEsol": 0.54, "RPBE": 0.26}, {"member": "Au", "note": "With no vacancy beside it, the guest slid 1.0 Å off the site.", "r²SCAN": 1.31, "PBEsol": 1.43, "RPBE": 1.22}, {"member": "Bi", "note": "With no vacancy beside it, the guest slid 1.0 Å off the site.", "r²SCAN": 1.75, "PBEsol": 1.71, "RPBE": 1.76}]}, {"quantity": "the guest's binding to the vacancy, positive where they attract, in eV", "methods_and_checks": ["Plane-wave PAW DFT, on paths that a learned potential proposed, in cells of 100 to 120 atoms that learned potentials quenched. The other methods are single points on them, and PBEsol's and RPBE's are scaled to their own volumes. This sort of host hasn't been checked. In metallic glasses, changes between guests in the main method's mean activation over the host's own atom missed those in measured activation energies of diffusion by 105% of their size. Sites differ, and one guest's barriers in one host scatter by a median 60% of their mean."], "members": [{"member": "Li", "note": "The pair falls from its start with hardly any barrier, so that is no resting place."}, {"member": "Be", "note": "The guest's places with and without the vacancy are 1.1 Å apart, so the difference between two sites might count as binding."}, {"member": "B", "note": "The vacancy didn't stay open beside this guest."}, {"member": "Na", "note": "The guest's places with and without the vacancy are 1.1 Å apart, so the difference between two sites might count as binding."}, {"member": "Mg", "note": "The guest's places with and without the vacancy are 3.1 Å apart, so the difference between two sites would count as binding."}, {"member": "Al", "note": "The guest's places with and without the vacancy are 1.2 Å apart, so the difference between two sites might count as binding."}, {"member": "Si", "note": "Beside the vacancy the guest led to an arrangement that is lower for the host's own atom too, and that gain would count as binding."}, {"member": "P", "note": "Beside the vacancy the guest led to an arrangement that is lower for the host's own atom too, and that gain would count as binding."}, {"member": "K", "note": "Beside the vacancy the guest led to an arrangement that is lower for the host's own atom too, and that gain would count as binding."}, {"member": "Ti", "r²SCAN": 0.67, "PBEsol": 0.58, "RPBE": 0.63}, {"member": "V", "r²SCAN": 0.37, "PBEsol": 0.25, "RPBE": 0.29}, {"member": "Fe"}, {"member": "Co"}, {"member": "Ni"}, {"member": "Cu", "note": "The pair falls from its start with hardly any barrier, so that is no resting place."}, {"member": "Zn", "note": "The guest's places with and without the vacancy are 3.0 Å apart, so the difference between two sites would count as binding."}, {"member": "Ga", "note": "The pair falls from its start with hardly any barrier, so that is no resting place."}, {"member": "Ge", "note": "The pair falls from its start with hardly any barrier, so that is no resting place."}, {"member": "Y", "note": "The guest's places with and without the vacancy are 2.0 Å apart, so the difference between two sites would count as binding."}, {"member": "Zr", "note": "The pair falls from its start with hardly any barrier, so that is no resting place."}, {"member": "Nb", "r²SCAN": 0.13, "PBEsol": 0.11, "RPBE": 0.13}, {"member": "Mo", "r²SCAN": 0.14, "PBEsol": 0.06, "RPBE": 0.08}, {"member": "Ru", "note": "Beside the vacancy the guest led to an arrangement that is lower for the host's own atom too, and that gain would count as binding."}, {"member": "Rh", "note": "Beside the vacancy the guest led to an arrangement that is lower for the host's own atom too, and that gain would count as binding."}, {"member": "Pd", "note": "Beside the vacancy the guest led to an arrangement that is lower for the host's own atom too, and that gain would count as binding."}, {"member": "Ag", "note": "The pair falls from its start with hardly any barrier, so that is no resting place."}, {"member": "In", "note": "The guest's places with and without the vacancy are 3.0 Å apart, so the difference between two sites would count as binding."}, {"member": "Sn", "note": "The guest's places with and without the vacancy are 2.6 Å apart, so the difference between two sites would count as binding."}, {"member": "Sb", "note": "Beside the vacancy the guest led to an arrangement that is lower for the host's own atom too, and that gain would count as binding."}, {"member": "La", "note": "Beside the vacancy the guest led to an arrangement that is lower for the host's own atom too, and that gain would count as binding."}, {"member": "Hf", "note": "Its record lists a doubt.", "r²SCAN": 0.4, "PBEsol": 0.33, "RPBE": 0.38}, {"member": "W", "r²SCAN": 0.01, "PBEsol": -0.08, "RPBE": -0.04}, {"member": "Re", "r²SCAN": 0.2, "PBEsol": 0.09, "RPBE": 0.12}, {"member": "Ir", "note": "Beside the vacancy the guest led to an arrangement that is lower for the host's own atom too, and that gain would count as binding."}, {"member": "Pt", "note": "Beside the vacancy the guest led to an arrangement that is lower for the host's own atom too, and that gain would count as binding."}, {"member": "Au", "note": "Beside the vacancy the guest led to an arrangement that is lower for the host's own atom too, and that gain would count as binding."}, {"member": "Bi", "note": "Beside the vacancy the guest led to an arrangement that is lower for the host's own atom too, and that gain would count as binding."}]}, {"quantity": "the hop's barrier, in eV", "methods_and_checks": ["Plane-wave PAW DFT, on paths that a learned potential proposed, in cells of 100 to 120 atoms that learned potentials quenched. The other methods are single points on them, and PBEsol's and RPBE's are scaled to their own volumes. This sort of host hasn't been checked. In metallic glasses, changes between guests in the main method's mean activation over the host's own atom missed those in measured activation energies of diffusion by 105% of their size. Sites differ, and one guest's barriers in one host scatter by a median 60% of their mean."], "members": [{"member": "Li", "note": "The guest hardly rests at its start, as its path rises by under 0.05 eV, on the band or in the single points."}, {"member": "Be", "r²SCAN": 0.72, "PBEsol": 0.52, "RPBE": 0.71}, {"member": "B", "note": "Beside this guest, a host atom (N) moved into the vacancy, so the guest doesn't make this hop."}, {"member": "Na", "note": "From both sites the guest relaxed to within 1 Å of one place, so it makes no hop between them."}, {"member": "Mg", "note": "From both sites the guest relaxed to within 1 Å of one place, so it makes no hop between them."}, {"member": "Al", "note": "The guest hardly rests at its start, as its path rises by under 0.05 eV, on the band or in the single points."}, {"member": "Si", "note": "Its record lists a doubt.", "r²SCAN": 0.48, "PBEsol": 0.37, "RPBE": 0.4}, {"member": "P", "note": "Its record lists a doubt.", "r²SCAN": 0.99, "PBEsol": 0.83, "RPBE": 0.87}, {"member": "K", "note": "From both sites the guest relaxed to within 1 Å of one place, so it makes no hop between them."}, {"member": "Ti", "r²SCAN": 0.57, "PBEsol": 0.67, "RPBE": 0.59}, {"member": "V", "r²SCAN": 0.48, "PBEsol": 0.65, "RPBE": 0.54}, {"member": "Fe"}, {"member": "Co"}, {"member": "Ni"}, {"member": "Cu", "note": "The guest hardly rests at its start, as its path rises by under 0.05 eV, on the band or in the single points."}, {"member": "Zn", "note": "From both sites the guest relaxed to within 1 Å of one place, so it makes no hop between them."}, {"member": "Ga", "note": "The guest hardly rests at its start, as its path rises by under 0.05 eV, on the band or in the single points."}, {"member": "Ge", "note": "The guest hardly rests at its start, as its path rises by under 0.05 eV, on the band or in the single points."}, {"member": "Y", "note": "From both sites the guest relaxed to within 1 Å of one place, so it makes no hop between them."}, {"member": "Zr", "note": "The guest hardly rests at its start, as its path rises by under 0.05 eV, on the band or in the single points."}, {"member": "Nb", "r²SCAN": 0.25, "PBEsol": 0.36, "RPBE": 0.31}, {"member": "Mo", "r²SCAN": 0.52, "PBEsol": 0.56, "RPBE": 0.46}, {"member": "Ru", "note": "Its record lists a doubt.", "r²SCAN": 0.44, "PBEsol": 0.45, "RPBE": 0.48}, {"member": "Rh", "note": "Its record lists a doubt.", "r²SCAN": 0.49, "PBEsol": 0.49, "RPBE": 0.5}, {"member": "Pd", "note": "Its record lists a doubt.", "r²SCAN": 0.19, "PBEsol": 0.17, "RPBE": 0.22}, {"member": "Ag", "note": "The guest hardly rests at its start, as its path rises by under 0.05 eV, on the band or in the single points."}, {"member": "In", "note": "From both sites the guest relaxed to within 1 Å of one place, so it makes no hop between them."}, {"member": "Sn", "note": "From both sites the guest relaxed to within 1 Å of one place, so it makes no hop between them."}, {"member": "Sb", "note": "Its record lists a doubt.", "r²SCAN": 1.88, "PBEsol": 1.63, "RPBE": 1.74}, {"member": "La", "note": "From both sites the guest relaxed to within 1 Å of one place, so it makes no hop between them."}, {"member": "Hf", "note": "Its record lists a doubt.", "r²SCAN": 0.1, "PBEsol": 0.13, "RPBE": 0.1}, {"member": "Ta", "r²SCAN": 0.29, "PBEsol": 0.47, "RPBE": 0.35}, {"member": "W", "r²SCAN": 0.66, "PBEsol": 0.67, "RPBE": 0.58}, {"member": "Re", "r²SCAN": 0.63, "PBEsol": 0.61, "RPBE": 0.51}, {"member": "Ir", "note": "Its record lists a doubt.", "r²SCAN": 0.72, "PBEsol": 0.67, "RPBE": 0.72}, {"member": "Pt", "note": "Its record lists a doubt.", "r²SCAN": 0.49, "PBEsol": 0.37, "RPBE": 0.5}, {"member": "Au", "note": "Its record lists a doubt.", "r²SCAN": 0.16, "PBEsol": 0.19, "RPBE": 0.13}, {"member": "Bi", "note": "Its record lists a doubt.", "r²SCAN": 1.07, "PBEsol": 0.97, "RPBE": 0.89}]}, {"quantity": "the energy of forming the vacancy beside the guest and making the hop, over that for the host's own atom, in eV", "methods_and_checks": ["Plane-wave PAW DFT, on paths that a learned potential proposed, in cells of 100 to 120 atoms that learned potentials quenched. The other methods are single points on them, and PBEsol's and RPBE's are scaled to their own volumes. This sort of host hasn't been checked. In metallic glasses, changes between guests in the main method's mean activation over the host's own atom missed those in measured activation energies of diffusion by 105% of their size. Sites differ, and one guest's barriers in one host scatter by a median 60% of their mean."], "members": [{"member": "Li", "note": "The guest hardly rests at its start, as its path rises by under 0.05 eV, on the band or in the single points."}, {"member": "Be", "note": "The guest's places with and without the vacancy are 1.1 Å apart, so the difference between two sites might count as binding."}, {"member": "B", "note": "Beside this guest, a host atom (N) moved into the vacancy, so the guest doesn't make this hop."}, {"member": "Na", "note": "From both sites the guest relaxed to within 1 Å of one place, so it makes no hop between them."}, {"member": "Mg", "note": "From both sites the guest relaxed to within 1 Å of one place, so it makes no hop between them."}, {"member": "Al", "note": "The guest hardly rests at its start, as its path rises by under 0.05 eV, on the band or in the single points."}, {"member": "Si", "note": "Beside the vacancy the guest led to an arrangement that is lower for the host's own atom too, and that gain would count as binding."}, {"member": "P", "note": "Beside the vacancy the guest led to an arrangement that is lower for the host's own atom too, and that gain would count as binding."}, {"member": "K", "note": "From both sites the guest relaxed to within 1 Å of one place, so it makes no hop between them."}, {"member": "Ti", "r²SCAN": -0.39, "PBEsol": -0.38, "RPBE": -0.39}, {"member": "V", "r²SCAN": -0.18, "PBEsol": -0.07, "RPBE": -0.11}, {"member": "Fe"}, {"member": "Co"}, {"member": "Ni"}, {"member": "Cu", "note": "The guest hardly rests at its start, as its path rises by under 0.05 eV, on the band or in the single points."}, {"member": "Zn", "note": "From both sites the guest relaxed to within 1 Å of one place, so it makes no hop between them."}, {"member": "Ga", "note": "The guest hardly rests at its start, as its path rises by under 0.05 eV, on the band or in the single points."}, {"member": "Ge", "note": "The guest hardly rests at its start, as its path rises by under 0.05 eV, on the band or in the single points."}, {"member": "Y", "note": "From both sites the guest relaxed to within 1 Å of one place, so it makes no hop between them."}, {"member": "Zr", "note": "The guest hardly rests at its start, as its path rises by under 0.05 eV, on the band or in the single points."}, {"member": "Nb", "r²SCAN": -0.18, "PBEsol": -0.22, "RPBE": -0.17}, {"member": "Mo", "r²SCAN": 0.09, "PBEsol": 0.03, "RPBE": 0.02}, {"member": "Ru", "note": "Beside the vacancy the guest led to an arrangement that is lower for the host's own atom too, and that gain would count as binding."}, {"member": "Rh", "note": "Beside the vacancy the guest led to an arrangement that is lower for the host's own atom too, and that gain would count as binding."}, {"member": "Pd", "note": "Beside the vacancy the guest led to an arrangement that is lower for the host's own atom too, and that gain would count as binding."}, {"member": "Ag", "note": "The guest hardly rests at its start, as its path rises by under 0.05 eV, on the band or in the single points."}, {"member": "In", "note": "From both sites the guest relaxed to within 1 Å of one place, so it makes no hop between them."}, {"member": "Sn", "note": "From both sites the guest relaxed to within 1 Å of one place, so it makes no hop between them."}, {"member": "Sb", "note": "Beside the vacancy the guest led to an arrangement that is lower for the host's own atom too, and that gain would count as binding."}, {"member": "La", "note": "From both sites the guest relaxed to within 1 Å of one place, so it makes no hop between them."}, {"member": "Hf", "note": "Its record lists a doubt.", "r²SCAN": -0.59, "PBEsol": -0.67, "RPBE": -0.63}, {"member": "W", "r²SCAN": 0.35, "PBEsol": 0.29, "RPBE": 0.27}, {"member": "Re", "r²SCAN": 0.13, "PBEsol": 0.06, "RPBE": 0.04}, {"member": "Ir", "note": "Beside the vacancy the guest led to an arrangement that is lower for the host's own atom too, and that gain would count as binding."}, {"member": "Pt", "note": "Beside the vacancy the guest led to an arrangement that is lower for the host's own atom too, and that gain would count as binding."}, {"member": "Au", "note": "Beside the vacancy the guest led to an arrangement that is lower for the host's own atom too, and that gain would count as binding."}, {"member": "Bi", "note": "Beside the vacancy the guest led to an arrangement that is lower for the host's own atom too, and that gain would count as binding."}]}]}